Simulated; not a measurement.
{"formula": "CaRuF5", "space_group": "C2/c", "property": "magnetic ground state among collinear orders", "method": {"name": "r²SCAN", "program": "dft", "known_error": "On insulators without a U in our tests, it told rightly whether a magnet has a net moment or is an antiferromagnet in 124 of 135, missed measured ordered moments by 0.4 μB on average, and gave an order to 9 of 22 that really have none. Its competing phases and elements may have used any of our builds. Put on one zero, their energies agreed within 0.13 meV per atom in nine of ten, but about one magnetic run in fifty ended in another state."}, "notes": ["The moments are spins alone, and a site's is that within a sphere whose radius is about 0.4 of its atom's shortest bond. That holds only a third to three quarters of a 4d or 5d ion's spin.", "A label such as F3 counts that element's sites, in the structure's order."], "caution": "Some of these results are doubtful; see the notes after them.", "structure": {"cell": {"a": 9.15, "b": 6.576, "c": 7.714, "beta": 114.95}, "sites": [["Ca", "4e", 0, 0.4579, 0.25], ["Ru", "4a", 0, 0, 0], ["F", "4e", 0, 0.1017, 0.25], ["F", "8f", 0.0106, 0.2995, 0.9697], ["F", "8f", 0.2351, 0.0201, 0.6216]], "relaxed_in": "r²SCAN", "starting_structure": "a calculated one from the Open Quantum Materials Database"}, "values": {"magnetic_order": "antiferromagnetic", "kind_of_order_is_decided_in_this_method": true, "net_moment_μB_per_formula_unit": 0.0, "site_moments_μB": {"Ru": [0.63, -0.63], "F3": [0.04, -0.04]}, "list_of_orders": [{"order": "the ground state's order (spins opposed in all of the Ru–Ru pairs at 3.86 Å, half at 5.63 Å and none at 6.58 Å)", "energy_meV_per_magnetic_atom": -1.3}, {"order": "spins opposed in all of the Ru–Ru pairs at 3.86 Å, half at 5.63 Å and all at 6.58 Å", "energy_meV_per_magnetic_atom": -1.2}, {"order": "spins opposed in half of the Ru–Ru pairs at 3.86 Å, 3/4 at 5.63 Å and none at 6.58 Å", "energy_meV_per_magnetic_atom": -0.6}, {"order": "spins opposed in half of the Ru–Ru pairs at 3.86 Å, 1/4 at 5.63 Å and none at 6.58 Å", "energy_meV_per_magnetic_atom": -0.5}, {"order": "parallel spins", "energy_meV_per_magnetic_atom": 0}]}, "ground_state": {"method": "r²SCAN", "program": "dft", "energy_above_hull_meV_per_atom": 35}, "notes_on_the_results": {"notes": ["By their coarse meshes of k-points, the list's energies can be several meV off.", "The crystal's relaxation moved far from the starting structure.", "Spins are opposed in all of the Ru–Ru pairs at 3.86 Å. The spins form alternating (1 0 −1) layers, 3.5 Å apart. The pairs that F bridges at over 140° are Ru–F–Ru at 3.86 Å (142°), all opposed.", "This is the lowest state found from 15 collinear starts. The list's distances and energies, per Ru, are from rougher runs with fewer k-points, on the structure relaxed from parallel spins. With the full k-points, and relaxed only where that promised a gain, this state lies 1.3 meV per Ru below parallel spins. Relaxing this order promised next to no gain, so its structure is the one to which the parallel start relaxed. The list leaves out further states, from −0.5 up.", "Without a U, the gap in r²SCAN of a compound with moments on an open d shell can be several times too narrow.", "The ground state leaves out spin–orbit coupling, which is strong on Ru, and can change or remove the moments, and with them the order and any gap."]}}